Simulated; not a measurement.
{"material": "amorphous Sb₂₄Te₇₆", "family": "chalcogenide glasses", "design": {"Ge": 0, "As": 0, "Sb": 24, "Si": 0, "Ga": 0, "chalcogens": {"Te": 100}}, "nominal_atomic_percent": {"Sb": 24, "Te": 76.0}, "method": "One small cell of this glass, which a learned potential quenched from the melt. r²SCAN-D3 in the DFT code relaxed the atoms without spin, in a cell whose volume the potential had set, and HSE06 was run on the result. A gap lies between a cell's highest filled and lowest empty levels at Γ. The gap without tail states leaves about four orbitals per hundred atoms out of each band. The formation energy is from the elements' crystals, with no correction. The quench is many orders of magnitude faster than any real melt's, and the glass has no hydrogen or pores, so a deposited film may be denser or lighter. This composition may crystallise or unmix when it is really melted. In tests r²SCAN-D3 lowered the potential's resting cells by 20 to 75 meV/atom, so the potential's structures are approximate. No glass with Sb and without Ge was compared with measurements. In such selenides this potential has given Sb four Se at 2.72 Å, where measured Ge–Ga–Sb–Se glasses have three at 2.58 Å, so this network may be its artefact.", "check_against_measurements": "None of these values has been checked against measurements.", "atoms_in_the_cell": {"Sb": 20, "Te": 62}, "shows_crystalline_order": false, "formation_energy_ev_per_atom": 0.03, "r2scan_gap_ev": 0.233, "r2scan_gap_without_tail_states_ev": 0.93, "hse06_gap_ev": 0.372, "hse06_gap_without_tail_states_ev": 1.182, "relaxation": {"converged": true, "steps": 41, "energy_change_ev": -3.241, "largest_force_left_ev_per_angstrom": 0.044}, "structure_from_the_learned_potential": {"cubic_cell_side_angstrom": 14.143, "positions_angstrom": {"Sb": [[11.9, 1.877, 6.408], [11.037, 13.4, 3.354], [13.614, 9.717, 9.857], [12.203, 5.376, 3.357], [3.308, 3.269, 11.919], [4.487, 13.568, 3.435], [6.365, 11.24, 1.099], [0.647, 4.102, 3.891], [6.11, 9.157, 11.74], [6.374, 13.324, 11.692], [7.823, 12.082, 5.843], [7.277, 6.746, 5.96], [13.938, 1.717, 10.783], [2.418, 7.158, 10.293], [9.999, 10.901, 12.07], [6.764, 3.351, 9.678], [1.971, 13.724, 0.094], [5.605, 1.965, 6.374], [0.382, 5.979, 13.888], [10.337, 8.828, 4.622]], "Te": [[8.095, 0.804, 9.068], [7.855, 9.082, 14.102], [10.207, 6.503, 14.08], [2.86, 11.599, 10.052], [5.63, 13.727, 8.243], [13.19, 1.193, 3.944], [11.294, 4.911, 10.188], [7.0, 2.932, 2.313], [4.44, 11.476, 12.97], [3.432, 7.851, 0.232], [0.863, 1.852, 8.104], [11.121, 2.173, 9.688], [12.879, 11.341, 2.593], [10.874, 12.866, 10.125], [13.695, 7.654, 2.316], [0.375, 7.441, 8.109], [8.066, 7.316, 10.178], [2.513, 10.026, 2.363], [2.558, 0.484, 11.48], [9.597, 2.058, 13.026], [1.662, 12.628, 3.189], [3.887, 3.151, 9.107], [5.305, 6.807, 2.014], [11.397, 8.828, 1.06], [12.026, 6.709, 5.864], [1.878, 6.638, 4.261], [12.147, 4.428, 0.097], [13.633, 4.154, 7.038], [13.744, 10.408, 5.614], [8.029, 13.207, 13.988], [9.679, 2.54, 1.666], [14.048, 1.657, 0.269], [11.225, 8.61, 10.827], [8.901, 4.736, 7.201], [4.213, 1.07, 1.068], [13.548, 12.764, 10.749], [3.165, 1.272, 5.137], [5.264, 4.512, 4.676], [11.724, 14.08, 14.078], [4.766, 11.365, 5.82], [4.326, 9.286, 9.155], [13.813, 12.801, 7.005], [9.814, 3.294, 4.994], [7.737, 11.062, 10.283], [5.823, 6.359, 8.81], [4.569, 6.269, 12.218], [8.854, 4.778, 11.626], [6.346, 4.798, 0.268], [1.94, 9.386, 6.799], [4.87, 9.386, 3.799], [10.725, 12.883, 6.179], [8.673, 6.893, 3.423], [7.282, 0.49, 4.441], [3.408, 5.675, 6.449], [0.683, 4.698, 11.144], [13.356, 11.758, 13.744], [2.576, 13.105, 7.658], [1.084, 8.945, 12.057], [1.89, 4.015, 1.169], [8.753, 9.077, 6.974], [8.643, 11.168, 3.288], [6.136, 2.304, 12.336]]}}, "structure_relaxed_by_dft": {"cubic_cell_side_angstrom": 14.143, "positions_angstrom": {"Sb": [[11.593, 2.03, 6.655], [11.019, 13.582, 3.412], [13.618, 10.065, 9.846], [12.234, 5.134, 3.255], [3.821, 2.934, 11.794], [4.634, 13.203, 3.256], [6.452, 10.805, 1.237], [0.724, 4.113, 4.035], [5.994, 9.298, 11.535], [5.604, 13.412, 12.513], [8.118, 11.651, 5.628], [7.003, 6.708, 5.849], [13.576, 2.232, 10.976], [2.502, 7.411, 9.957], [9.696, 11.276, 12.181], [7.23, 3.307, 9.625], [1.872, 13.608, 14.121], [6.344, 1.588, 5.974], [0.451, 5.771, 13.857], [10.215, 8.413, 3.928]], "Te": [[8.502, 0.792, 8.823], [7.857, 8.854, 13.827], [10.294, 5.845, 0.336], [3.125, 11.797, 10.033], [6.303, 13.553, 7.842], [12.914, 1.404, 4.169], [11.301, 6.066, 10.4], [6.862, 2.665, 2.113], [4.164, 10.986, 13.292], [3.142, 7.337, 0.193], [0.769, 2.241, 8.464], [10.967, 3.213, 10.069], [12.558, 11.066, 3.412], [10.967, 13.297, 10.472], [13.457, 7.545, 2.274], [0.5, 7.615, 7.721], [7.733, 7.807, 9.52], [2.162, 10.155, 2.177], [2.279, 0.455, 11.411], [10.059, 1.387, 13.415], [1.763, 12.65, 3.339], [4.414, 2.861, 9.006], [5.29, 6.635, 1.872], [11.724, 8.268, 0.158], [11.972, 6.631, 5.623], [1.873, 6.673, 4.059], [12.271, 3.905, 14.021], [13.372, 4.341, 7.017], [13.225, 10.95, 6.549], [7.781, 13.175, 0.181], [9.575, 2.723, 1.709], [0.042, 1.534, 0.76], [10.919, 9.325, 10.267], [8.898, 5.125, 7.294], [4.261, 0.787, 0.655], [13.406, 12.366, 11.498], [3.741, 1.194, 4.83], [5.188, 4.656, 5.088], [11.796, 13.544, 0.308], [4.961, 11.202, 5.465], [4.235, 9.457, 8.906], [0.0, 13.582, 7.391], [9.49, 3.297, 5.276], [7.417, 11.624, 10.531], [5.634, 5.956, 9.149], [4.55, 6.366, 11.93], [8.913, 6.384, 11.763], [6.275, 4.658, 0.11], [1.585, 9.765, 6.419], [4.741, 9.222, 3.55], [10.628, 13.09, 6.324], [8.182, 6.456, 3.336], [7.507, 0.089, 3.892], [3.089, 5.944, 6.467], [0.941, 4.609, 11.212], [13.566, 10.969, 0.779], [2.721, 13.193, 7.641], [0.995, 8.808, 11.907], [1.847, 3.763, 1.259], [9.393, 9.125, 6.467], [8.883, 10.957, 2.911], [6.685, 2.285, 12.268]]}}, "run_times": ["a learned potential's quench at 0.5 K/ps in LAMMPS, 4 melts to a run, 4 runs (400 atoms): 4,987 to 5,058 s each on 4 vCPUs (AMD EPYC).", "a learned potential's quench of 6 small cells in LAMMPS (82 atoms): 274 s on 4 vCPUs (AMD EPYC).", "r²SCAN-D3 relaxation, 6 runs (77 to 83 atoms): 128 to 1,334 s each on 16 vCPUs (AMD EPYC, Intel Xeon).", "r²SCAN-D3 single point, 6 runs (77 to 83 atoms): 9 to 28 s each on 16 vCPUs (AMD EPYC, Intel Xeon).", "HSE06 single point, 6 runs (77 to 83 atoms): 30 to 166 s each on 16 vCPUs (AMD EPYC, Intel Xeon)."]}